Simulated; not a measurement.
{"formula": "BaIn2Sn2", "space_group": "I4/mmm", "property": "Bader charges", "method": {"name": "r²SCAN, with Bader's analysis of the density", "program": "our DFT code", "known_error": "In our tests on over 100 crystals, our DFT code's and VASP's mean charges of an element differed by 0.01 e in the median, and by about 0.3 e at most, in perchlorates, where our DFT code's match a calculation with all the electrons."}, "notes": ["A Bader charge is not an oxidation state: in a salt it's usually smaller, and in an alloy it also counts how the atoms share the space.", "Our own script averages the atoms' charges, and gives any maximum of the density on a bond between two like atoms of a non-metal or metalloid to those atoms.", "Electrons between the atoms, as in an electride, count as an atom's unless the density has a maximum there.", "The values leave out spin–orbit coupling.", "The remaining notes are on the crystal's structure and ground state.", "Another structure of this formula, one from OQMD in space group I4/mmm too but with its atoms arranged differently, lies 38 meV per atom below the crystal.", "r²SCAN puts grey tin, the reference for Sn, about 0.1 eV per atom too far below white tin, the metal (against the real difference in Mehl et al., arXiv:2010.07168). So a metal's formation energy can be about 0.1 eV too high for each Sn atom, as our fit to measured intermetallics also finds, with a wide scatter. That changes its energy above the hull only where elemental Sn is a competing phase."], "values": {"mean_charges_e": {"Ba": 1.3, "In": -0.03, "Sn": -0.62}, "mean_basin_volumes_Å3": {"Ba": 31.5, "In": 28.9, "Sn": 35.5}}, "structure": {"cell": {"a": 4.953, "c": 13.062}, "sites": [["Ba", "2a", 0, 0, 0], ["In", "4d", 0, 0.5, 0.25], ["Sn", "4e", 0, 0, 0.3821]], "relaxed_in": "r²SCAN", "starting_structure": "a calculated one from the Alexandria database"}, "ground_state": {"method": "r²SCAN", "program": "our DFT code", "energy_above_hull_meV_per_atom": 55, "magnetic_order": "none"}, "run_times": {"this_property": ["Our DFT code, r²SCAN single point with Bader charges (5 atoms, 576 k-points): 16 s on 4 vCPUs (Intel Xeon)."]}}